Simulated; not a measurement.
{"formula": "ZnTiO3", "space_group": "Cmc2_1", "property": "Pockels effect", "method": {"name": "r²SCAN perturbation theory for χ⁽²⁾, the Raman tensors, the Born charges and the vibrations at Γ, in a clamped cell at 0 K and at low optical frequency", "program": "The DFT code, with our own scripts for combining those by Veithen, Gonze and Ghosez's formula", "known_error": "In our tests on ten bulk crystals with gaps over 1.5 eV in r²SCAN, a main entry was typically 16% from the measured one and 0.6 to 1.3 times it, but three or four times off against films of AlN and GaN, and other entries were rougher."}, "notes": ["r is in Voigt's notation, with x, y and z along a, b and c. Symmetry gives the entries that aren't listed, and all change sign in the inverted crystal.", "Each largest value is over all polarisations of the light and directions of the field. The field's sense, which isn't given, is the one that makes r positive, and its parts' signs follow that.", "A field E changes the refractive index n by −n³rE/2.", "r²SCAN can make the gap of an oxide of Zn far too narrow and the electrons' response too large, as in our tests it made ZnO's d₃₃ three times what Zu et al. (arXiv:2304.14532) measured.", "The remaining notes are on the crystal's structure and ground state.", "The gap in r²SCAN is typically 20 to 30% too narrow, by our tests."], "values": {"largest_r_pm_per_V": 41.6, "largest_n3r_pm_per_V": 500, "largest_n3r_over_the_permittivity_along_the_field_pm_per_V": 9.22, "of_the_largest_r": {"light_polarised": "at θ = 44° from z and φ = 90° from x", "field": "at θ = 74° from z and φ = 90° from x", "electrons_part_pm_per_V": 0.68, "ions_part_pm_per_V": 40.9, "clamped_permittivity_along_the_field": 204.0, "vibrations_that_give_most": [{"frequency_cm-1": 48, "part_pm_per_V": 33.6, "kinetic_energy": "52% on O, 34% on Zn and 14% on Ti"}]}, "of_the_largest_n3r_over_the_permittivity": {"light_polarised": "at θ = 14° from z and φ = 90° from x", "field": "at θ = 3° from z and φ = 90° from x", "refractive_index": 2.299, "r_pm_per_V": 16.0, "electrons_part_pm_per_V": 1.86, "ions_part_pm_per_V": 14.1, "clamped_permittivity_along_the_field": 21.1, "vibrations_that_give_most": [{"frequency_cm-1": 276, "part_pm_per_V": 4.42, "kinetic_energy": "62% on Ti and 35% on O"}, {"frequency_cm-1": 156, "part_pm_per_V": 2.56, "kinetic_energy": "60% on O and 38% on Zn"}]}, "r_pm_per_V": {"r42": 39.9, "r51": 23.5, "r33": 15.4, "r23": 7.81, "r13": 2.86}, "electrons_parts_pm_per_V": {"r42": 0.36, "r51": 0.16, "r33": 1.95, "r23": 0.37, "r13": 0.14}, "ions_parts_pm_per_V": {"r42": 39.5, "r51": 23.4, "r33": 13.4, "r23": 7.44, "r13": 2.71}, "refractive_indices_for_light_polarised": {"along a": 2.441, "along b": 2.284, "along c": 2.3}}, "structure": {"cell": {"a": 3.02, "b": 13.706, "c": 5.093}, "sites": [["Zn", "4a", 0, 0.0455, 0], ["Ti", "4a", 0, 0.3268, 0.0194], ["O", "4a", 0, 0.0964, 0.3496], ["O", "4a", 0, 0.2448, 0.6625], ["O", "4a", 0, 0.4193, 0.2816]], "relaxed_in": "r²SCAN", "starting_structure": "a calculated one from the Alexandria database"}, "ground_state": {"method": "r²SCAN", "program": "dft", "energy_above_hull_meV_per_atom": 69, "magnetic_order": "none"}, "notes_on_the_results": {"notes": ["The electrons' response keeps r²SCAN's own gap, which is about 2.8 eV on its k-mesh, though a mesh can miss the band edges. The cell is clamped, as above its acoustic resonances, so the part that a piezoelectric strain adds is left out.", "An assumed error of 0.06 eV/Å² in the force constants could change the largest r by about 9.78 pm/V.", "The product n³r is largest for about the same light and field as r.", "The remaining notes are on the crystal's structure and ground state.", "Another structure of this formula, one from the Materials Project in space group R-3, lies 61 meV per atom below the crystal."]}, "run_times": {"this_property": ["r²SCAN DFPT Raman tensors and χ⁽²⁾ with their ground state (10 atoms, 320 k-points, further k-points of its own for the field's response): 50 s on 16 vCPUs (Intel Xeon).", "r²SCAN DFPT Γ-point phonons, permittivity and Born charges with their ground state (10 atoms, 162 k-points, further k-points of its own for the field's response): 32 s on 16 vCPUs (Intel Xeon).", "r²SCAN DFPT Γ-point phonons with their ground state (10 atoms, 756 k-points): 2.0 min on 16 vCPUs (Intel Xeon).", "Together these used 55 vCPU-minutes."]}}